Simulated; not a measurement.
{"formula": "Pd3CuZn2", "space_group": "P4/mmm", "property": "plasma frequency and Fermi velocity", "method": {"name": "r²SCAN", "program": "The DFT code and BoltzTraP2 26.3.1", "known_error": "In our tests on 28 metals, its plasma frequencies missed the measured ones by 13% in the median and were mostly too high, most of all in the magnets Fe and FeSn, at 1.7 and 2.6 times the measured."}, "notes": ["BoltzTraP2 interpolated the bands from 234 irreducible k-points. The sums over the Fermi surface are at 300 K, without spin–orbit coupling. The plasma frequency is Drude's, unscreened. All electrons are taken to have one mean free path λ, which isn't calculated. Correlations that make electrons heavier are left out."], "caution": "The crystal's structure or ground state is in some doubt; see the notes after the results.", "values": {"plasma_frequency_eV": 6.37, "rms_fermi_velocity_1e5_m_per_s": 9.4, "resistivity_times_mean_free_path_1e-16_ohm_m2": 11.9, "lowest_plasma_frequency_eV": 5.95, "highest_plasma_frequency_eV": 7.14, "resistivity_times_mean_free_path_along_best_axis_1e-16_ohm_m2": 9.25, "resistivity_times_mean_free_path_along_worst_axis_1e-16_ohm_m2": 13.9}, "structure": {"cell": {"a": 2.957, "c": 9.368}, "sites": [["Pd", "1a", 0, 0, 0], ["Pd", "2g", 0, 0, 0.3343], ["Cu", "1d", 0.5, 0.5, 0.5], ["Zn", "2h", 0.5, 0.5, 0.1717]], "relaxed_in": "r²SCAN", "starting_structure": "a calculated one from the Alexandria database"}, "ground_state": {"method": "r²SCAN", "program": "dft", "energy_above_hull_meV_per_atom": 13, "magnetic_order": "none"}, "notes_on_the_results": {"notes": ["The plasma frequency is 5.95 eV in the ab plane and 7.14 along c, with a root mean square of 6.37. On their own k-mesh, these sums have 0.24 states per eV and atom at the Fermi level.", "The resistivity times λ is 13.9 × 10⁻¹⁶ Ω m² in the ab plane and 9.25 along c, with a harmonic mean of 11.9.", "The remaining notes are on the crystal's structure and ground state.", "Started from a learned potential's guess instead, DFT relaxes the crystal into another form, with space group P4/mmm and 13.64 Å³ per atom, which is 4 meV per atom lower."]}, "run_times": {"this_property": ["r²SCAN single point with band energies, 3 runs (6 atoms, 588 k-points): from 11 s (bands at 98 k-points) to 21 s (bands at 320 k-points) on 4 vCPUs (AMD EPYC), summing to 48 s.", "BoltzTraP2, band interpolation and Boltzmann transport, 2 runs (6 atoms, 5 bands): 11 s (98 irreducible k-points) and 12 s (234 irreducible k-points) on 4 vCPUs (AMD EPYC).", "Together these used 4.7 vCPU-minutes."]}}